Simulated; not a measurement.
{"material": "amorphous SiO₂/largely crystalline HfO₂ with an oxide layer of 75% Li and 25% Ga", "family": "dipole layers between amorphous silica and largely crystalline hafnia", "design": {"dopant": "Li", "codopant": "Ga", "share": 25}, "added_cations_1e14_per_cm2": {"Ga": 1.81, "Li": 5.44}, "method": "Learned potentials made this structure. NEP89 quenched the two films, and PET-MAD relaxed them, and then, with every mass set to 25 u, melted the middle of the stack at 5000 K, held it at 3200 K for 4.5 ps, cooled it to 1400 K in 9 ps and then to 100 K, and relaxed it. r²SCAN in our DFT code at 500 eV (PAW, Γ point, dipole correction) then relaxed it for up to 12 steps, towards 0.12 eV/Å. Atoms tagged 0 stayed where the potentials put them, and those tagged 2 moved as one body. The undoped stacks' and crystalline oxides' values were calculated beforehand in our DFT code, with the same PAW files. A threshold shift is the vacuum step of a blank, which is the same stack with a layer of HfO₂, less this stack's.", "check_against_measurements": {"summary": "This method missed its check against measured shifts twice. At first, against the stack with no layer, only three of La, Al, Y, Mg and Sc had the right sign, where four were asked. The blank was brought in after that, and Ti, Ta, Sr and three lanthanides were tried, the last with Y standing in for them in the melt. Differences between layers were then 0.32 V off (root mean square), where 0.25 was allowed and predicting no change gives 0.44. Against the blank, ten of the 11 shifts were too negative, and two of the three measured as positive weren't reproduced. The most negative shift was about twice the largest reported for it, and for the four new elements with negative measured shifts, differences were no better than predicting none. So the check supports a large change's direction, and not its size. Most measured doses are unknown, and two values are inferred from abstracts. The other elements, and the gap, thickness and energy, are unchecked.", "properties": {"threshold shift": {"bar": "missed, with differences between layers 0.32 V off, where 0.25 was allowed and predicting no change gives 0.44, and two of three measured positive shifts not reproduced", "least_change_taken_as_resolved": "0.75 V"}}}, "limits": "There is no silicon channel, gate metal or fixed charge, and the layer was put at the interface by hand. The potentials have no explicit long-range electrostatics. PET-MAD's energies favour large dipoles more than r²SCAN's do, so it probably exaggerates differences between layers. The slab's free faces can set its gap. The melt's height is fixed by an assumed volume for each oxide, which the added thickness mostly repeats.", "zero_of_the_shifts": "The blank only adds HfO₂ to HfO₂, which should shift nothing, yet its vacuum step lies 0.26 ± 0.05 V from that of the stack with no layer, for an unknown cause. So the zero of these shifts is unsure by about that much, and those from the blank were mostly more negative than the measured ones.", "cells": 126, "threshold_shift_V": {"mean": -0.715, "standard_error": 0.075}, "added_thickness_angstrom": {"mean": 1.248, "standard_error": 0.024}, "slab_gap_r2SCAN_plus_HSE06_opening_eV": {"mean": 4.951, "standard_error": 0.046}, "energy_per_cation_from_crystalline_oxide_eV": {"mean": -0.476, "standard_error": 0.031}, "single_cells_shifts_V": [-0.21, -1.72, -1.03, -1.96, -1.34, -0.87, -1.34, -1.21, 0.19, -2.04, 0.15, -0.16, -1.22, -1.87, -0.24, -0.5, -1.47, -2.14, -0.13, -0.72, -0.26, -0.57, -1.8, -0.25, 1.22, -0.97, -1.1, -2.18, -3.14, -0.64, -0.9, -0.89, -0.17, -0.12, -0.41, -0.86, -0.68, 0.13, -1.53, -0.56, 0.11, -0.69, -1.84, 0.16, 0.43, 1.0, -0.57, -0.78, -0.18, -0.96, -0.46, 0.2, 0.98, 0.25, -1.4, -1.1, -1.05, -2.72, -1.0, -0.42, -0.06, 0.83, -1.07, 1.06, -0.36, 0.77, -1.48, -1.74, -0.03, -1.54, 0.6, -0.97, -1.1, -1.0, -0.74, -1.27, -1.35, -0.74, 0.25, -0.95, -0.35, -1.62, 0.04, -1.83, -1.5, 1.15, -0.31, 0.44, -0.57, -1.76, -0.21, 0.21, -0.66, -0.59, -0.91, -2.49, 0.55, -1.16, -1.2, -0.49, 0.26, -1.29, -0.47, -2.45, -0.3, -1.65, 0.36, -1.58, -0.03, -0.22, -0.82, -0.64, 0.11, 0.09, -0.59, -1.15, -1.73, -0.72, -0.7, -0.65, -0.85, -1.75, -0.58, -1.11, -1.0, -0.95], "report": "Means over 126 cells, each ± its standard error. Learned potentials melted, quenched and relaxed them, and r²SCAN relaxed their middles further.\nLeft out: 2 because an atom of the melt reached an outer face.\nThreshold shift from the blank: −0.71 ± 0.07 V. Single cells scatter by 0.84 V, with quartiles of −1.22, −0.71 and −0.17 V.\nThat is a dipole of −0.26 ± 0.03 D for each added cation, counted positive where the hafnia's side is positive.\nFrom the stack with no layer, the shift would be −0.45 ± 0.08 V. The check against measurements didn't settle which zero is better.\nFormal ionic charges on the same atoms, with no electronic screening, would give −1.06 ± 0.28 V from the blank.\nIn 4 of the cells, HSE06 at fixed atoms moves the shift by −0.03 ± 0.02 V. That isn't included.\nNo measured shift was compared for Ga.\nNo measured shift was compared for Li.\nGa: effective coordination number 4.0, with Ga–O bonds of 1.86 Å. Of its oxygens, 48% also bind Si and 57% Hf. Its depths have a standard deviation of 1.7 Å.\nLi: effective coordination number 3.0, with Li–O bonds of 1.96 Å. Of its oxygens, 59% also bind Si and 59% Hf. Its depths have a standard deviation of 2.6 Å.\nAgainst the stack with no layer, Si–O–Si bridges change by −2.5 ± 0.2 a cell, and oxygens on just one Si by +5.1 ± 0.4. Against the blank, whose HfO₂ itself opens about two bridges, they change by −0.4 ± 0.2 and +1.0 ± 0.4.\nThickness added to the stack with no layer: +1.25 ± 0.02 Å. The melt was held 1.19 Å taller, by an assumed 16.4 Å³ for each added cation with its oxygen, so this thickness mostly repeats an input.\nGap of the whole slab: 4.95 ± 0.05 eV, against 5.09 in the blank. It is r²SCAN's mean of 3.89 eV, plus the 1.06 eV that HSE06 adds in 4 of the cells.\nIn r²SCAN the highest filled state lies 94% on O, with 34% in the two unmelted outer layers. In r²SCAN the lowest empty state lies 49% on O, 39% on Hf, 7% on Si, with 58% in the two unmelted outer layers. A state's shares are as our DFT code divides it among the atoms, and another division would give other shares.\nEnergy to take in a cation from Ga₂O₃ (space group 12, relaxed in r²SCAN in VASP) and Li₂O (space group 225, relaxed in r²SCAN in VASP): −0.48 ± 0.03 eV. It includes what the fast quench leaves in the glass.\nr²SCAN's root mean square force on the melted atoms was 0.19 eV/Å before it relaxed them. The largest force left in a cell has a median of 0.10 eV/Å, and is at most 1.01.", "run_times": ["melt and quench of 2 cells with the learned potential PET-MAD, 64 runs (158 atoms): 2,067 to 6,569 s each on 4 vCPUs (AMD EPYC, Intel Xeon).", "r²SCAN relaxation in our DFT code, 126 runs (158 atoms): 96 to 869 s each on 16 vCPUs (AMD EPYC, Intel Xeon).", "HSE06 single point in our DFT code, 4 runs (158 atoms): 362 to 880 s each on 16 vCPUs (AMD EPYC, Intel Xeon)."]}